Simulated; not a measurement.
{"fragment": "IrCp(CO)2", "formula": "IrC7H5O2", "abbreviations": {"Cp": "cyclopentadienyl, C5H5"}, "face": "IrAl(110)", "about": "Part of a network of reactions for the thermal atomic layer deposition of IrAl on itself. The slab was cut from the crystal at rev-vdW-DF2's lattice (a = 3.006 Å), and is 6.5 Å thick, with its lowest 50% of atoms held and Al and Ir outermost. In rev-vdW-DF2 it had the lowest surface energy, by only 1 to 3%, of 8 endings of 5 low-index faces that aren't polar, each in its smallest cell, at chemical potentials midway between those of the film's equilibria with its two neighbouring solids. In rev-vdW-DF2's tests of this slab with Cl, CO and an adatom, a finer k-mesh than the energies' moved an energy of adsorption by up to 0.04 eV (2.2%), a wider cell (where the site was the same) by 0.02 eV (1.0%), and more held layers by 0.08 eV (4.1%), where the percentages are of those energies' mean size.", "method": "Plane-wave PAW DFT. rev-vdW-DF2 made the structures and vibrations, from starts that learned potentials proposed, and r²SCAN+rVV10, optB88-vdW and RPBE are single points on those structures. optB88-vdW is close kin to rev-vdW-DF2, so their agreement shows little, and RPBE has no dispersion, so it binds large fragments too weakly. A star marks what is adsorbed. Each fragment is alone in its cell on a clean face, where a film that grows is crowded and rough. Energies are electronic, with no zero-point energy unless they say so. The slab is Al56Ir56, with its lowest 56 atoms held, in a cell of 1.79 nm² by 25 Å, with a dipole correction. Its k-mesh is 2×2 shifted for structures and 2×2 shifted for energies, which are extrapolated from a Gaussian smearing of 0.2 eV. Each energy had a search for lower electronic states. rev-vdW-DF2's also tested for a magnet, and the other methods have spin only where it found one. Free molecules and solids were relaxed in rev-vdW-DF2 too, in cells and meshes of their own, and each method has one cutoff for them and the slab. Atoms count as bonded within 1.22 times the sum of their covalent radii plus 0.1 Å, and hollows of different stacking aren't told apart. Wavenumbers are with the slab held still, so by the reduced mass the stretch of a bond to one of its atoms is too low, by up to about half where that atom is much the lighter.", "search": "The learned potential PET-MAD relaxed 112 starts, which were made by bringing the free molecule down onto the face, and as that could put its centre on the slab, 72 more that were docked. It then tried 96 changes to the lowest. Another learned potential relaxed 144 more starts. DFT relaxed 4 of the proposed structures.", "known_errors": ["Against 9 binding energies of H, O and small molecules on Ru, Rh and Ir, derived from measurements, the mean absolute error was 0.33 eV (29% of the mean size) in rev-vdW-DF2, 0.49 (43%) in r²SCAN+rVV10, 0.33 (29%) in optB88-vdW and 0.29 (25%) in RPBE. In rev-vdW-DF2, all of them were too strong. RPBE's error is mostly that of NH₃ and two alkanes, which it binds too weakly or not at all. In rev-vdW-DF2, 7 differences between them of over 0.2 eV (0.61 on average) were 25% off, and 100% had the right sign. So rev-vdW-DF2 missed our pass mark (0.2 eV and 25%, with differences under 50% off and 85% right in sign). Trends between faces are barely tested. No measured case had a halogen, a precursor or a large ligand, or was on Mo or a compound.", "In all 26 whole reactions that were checked against tabulated enthalpies (of metal halides, carbonyls and RuO₄), all four methods put the way from the gaseous precursor to the film too far uphill, by a mean 1.6 to 1.9 eV a molecule (47% to 57% of the mean size). Their spread doesn't show this error, and how it's shared among the steps is unknown.", "A random 75 early fragments were searched again, about three times as hard and from another seed. In rev-vdW-DF2 that found a state over 0.1 eV lower (3% of a mean formation energy) in 6 of them, by at most 0.8 eV. The larger ones among them had had about 50 to 65 starts on PET-MAD, where later ones have 112."], "first_starts_that_became_something_else_on_PET-MAD": {"IrCp(CO)* + CO*": 3, "Ir(cyclo[CCHCHCHCH])(CO)2* + H*": 1}, "adsorption_energy_eV": {"reaction": "IrCp(CO)2(g) → IrCp(CO)2*", "rev-vdW-DF2": -2.86, "r²SCAN+rVV10": -3.29, "optB88-vdW": -2.76, "RPBE": -1.23, "range": "2.06 eV, 81% of their mean size (0.53 eV without RPBE)", "signs": "agree"}, "formation_energy_eV": {"reaction": "Ir(solid) + 7 CH4(g) + 2 H2O(g) → IrCp(CO)2* + 13.5 H2(g)", "rev-vdW-DF2": 7.47, "r²SCAN+rVV10": 8.33, "optB88-vdW": 7.36, "RPBE": 9.47, "range": "2.11 eV, 26% of their mean size (0.97 eV without RPBE)", "signs": "agree"}, "desorption": {"about": "Whole, by detailed balance with an ideal gas, assuming that every collision sticks with no barrier, on 15 sites a nm². It may react sooner. The adsorbate's atoms vibrate harmonically on a rigid slab, with imaginary modes and those under 50 cm⁻¹ raised to that, which understates the entropy of what is loosely bound.", "°C": [200, 300, 400], "rev-vdW-DF2_zero_point_change_on_adsorbing_eV": -0.0, "free_energy_of_adsorption_at_10_Pa_eV": {"rev-vdW-DF2": [-1.39, -1.09, -0.79], "r²SCAN+rVV10": [-1.82, -1.51, -1.22], "optB88-vdW": [-1.29, -0.99, -0.69], "RPBE": [0.24, 0.54, 0.84]}, "log10_rate_constant_per_s": {"rev-vdW-DF2": [-11.2, -6.0, -2.4], "r²SCAN+rVV10": [-15.7, -9.7, -5.5], "optB88-vdW": [-10.0, -5.0, -1.6], "RPBE": [6.2, 8.4, 9.9], "range": [21.9, 18.1, 15.4], "range_without_RPBE": [5.7, 4.7, 3.9]}}, "in_rev-vdW-DF2": {"bonded": "Ir to 1 Al and 2 Ir; C to 1 Ir (×2)", "bonds_to_the_slab_Å": {"Ir1–Al(s)": [2.58], "Ir1–Ir(s)": [2.81, 2.82], "C12–Ir(s)": [2.0], "C14–Ir(s)": [2.0]}, "own_bonds_Å": {"Ir1–C2": 2.34, "Ir1–C4": 2.23, "C2–C4": 1.44, "Ir1–C6": 2.23, "C4–C6": 1.44, "Ir1–C8": 2.23, "C6–C8": 1.43, "Ir1–C10": 2.34, "C2–C10": 1.42, "C8–C10": 1.44, "Ir1–C12": 2.06, "C12–O13": 1.2, "Ir1–C14": 2.06, "C14–O15": 1.19}, "bader_charge_e": -0.63, "bader_charges_e": {"Ir1": 0.1, "C2": -0.08, "C4": -0.09, "C6": -0.08, "C8": -0.09, "C10": -0.09, "C12": 0.74, "O13": -1.12, "C14": 0.74, "O15": -1.12}, "work_function_eV": {"clean": 5.18, "with_it": 4.65}, "d_band_centre_of_the_bonded_atoms_when_clean_eV": -1.7, "largest_move_of_a_slab_atom_Å": 0.2, "wavenumbers_cm-1": "54 57 60 75 95 108 109 128 227 232 258 305 327 399 422 446 504 511 557 558 622 800 807 810 820 857 905 909 984 999 1041 1044 1099 1243 1325 1330 1390 1412 1720 1741 3097 3106 3141 3144 3161", "poses_and_their_eV_above_it_on_the_structures_mesh": [["Ir to 1 Al and 2 Ir; C to 1 Ir (×2)", 0.0], ["Ir to 1 Al and 2 Ir; C to 1 Ir (×4)", 0.19], ["Ir to 2 Al and 2 Ir; C to 1 Al and 1 Ir (×2); C to 1 Ir (×2)", 0.57]], "structure_Å": "Ir1 0.00 0.00 2.15; C2 0.63 -2.03 3.14; H3 0.58 -2.99 2.62; C4 -0.45 -1.39 3.84; H5 -1.45 -1.80 3.98; C6 0.03 -0.15 4.38; H7 -0.54 0.56 4.97; C8 1.38 0.02 3.91; H9 2.02 0.87 4.11; C10 1.75 -1.17 3.17; H11 2.71 -1.34 2.69; C12 0.29 2.02 1.89; O13 0.31 2.91 2.68; C14 -2.00 0.39 1.89; O15 -2.85 0.65 2.68; Al(s) 0.77 -1.10 -0.05; Ir(s) 0.65 1.64 -0.04; Ir(s) -1.76 -0.07 -0.05"}, "run_times": ["a search for a fragment's poses with the learned potential PET-MAD (127 atoms): 1,507 s on 16 vCPUs (AMD EPYC).", "relaxations with a learned potential, and not DFT (127 atoms): 41 s on one shared H100.", "rev-vdW-DF2 relaxation of a slab, 5 runs (112 to 127 atoms): 81 to 530 s each on 16 vCPUs (AMD EPYC, Intel Xeon).", "rev-vdW-DF2 single point on a slab, with a search for lower electronic states, 3 runs (112 to 127 atoms): 57 to 543 s each on 16 vCPUs (AMD EPYC, Intel Xeon).", "r²SCAN+rVV10 single point on a slab, with a search for lower electronic states, 2 runs (112 to 127 atoms): 219 to 245 s each on 16 vCPUs (AMD EPYC).", "optB88-vdW single point on a slab, with a search for lower electronic states, 2 runs (112 to 127 atoms): 75 to 81 s each on 16 vCPUs (AMD EPYC).", "RPBE single point on a slab, with a search for lower electronic states, 2 runs (112 to 127 atoms): 37 to 50 s each on 16 vCPUs (AMD EPYC).", "rev-vdW-DF2 force constants of an adsorbate by finite differences in the DFT code, 3 runs (127 atoms): 756 to 920 s each on 16 vCPUs (AMD EPYC)."]}